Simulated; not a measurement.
{"formula": "Zr2ZnN", "space_group": "P6_3/mmc", "property": "electric field gradients and quadrupole couplings", "method": {"name": "r²SCAN", "program": "dft", "known_error": "In our tests on 74 crystals, 83 quadrupole couplings of various elements lay typically 10% from the measured ones, and within 25% four times in five, though small ones can be far off."}, "notes": ["The gradients are for atoms at rest. Vzz is the tensor's principal value of largest size. A coupling is the size of eQVzz/h, for the isotope's tabulated quadrupole moment Q (Stone, IAEA, INDC(NDS)-0833, 2021)."], "caution": "Some of these results are doubtful; see the notes after them.", "values": {"sites": {"Zr": {"Vzz_1e21_V_per_m2": 4.22, "asymmetry": 0.0, "isotope": "91Zr", "quadrupole_coupling_size_MHz": 18.0, "highest_NQR_line_MHz": 5.39}, "Zn": {"Vzz_1e21_V_per_m2": -11.7, "asymmetry": 0.0, "isotope": "67Zn", "quadrupole_coupling_size_MHz": 34.6, "highest_NQR_line_MHz": 10.4}, "N": {"Vzz_1e21_V_per_m2": -0.36, "asymmetry": 0.0, "Vzz_axis": "along c", "isotope": "14N", "quadrupole_coupling_size_MHz": 0.18, "highest_NQR_line_MHz": 0.135}}}, "structure": {"cell": {"a": 3.282, "c": 13.971}, "sites": [["Zr", "4f", "1/3", "2/3", 0.5885], ["Zn", "2c", "1/3", "2/3", 0.25], ["N", "2a", 0, 0, 0]], "relaxed_in": "r²SCAN", "starting_structure": "a calculated one from the Open Quantum Materials Database"}, "ground_state": {"method": "r²SCAN", "program": "dft", "energy_above_hull_meV_per_atom": 113, "magnetic_order": "none"}, "notes_on_the_results": {"notes": ["By Löwdin's projections, N's p orbital along the axis of Vzz holds 1.41 electrons, and the two across it 1.40 each on average. These counts move charge from anions to cations, so they compare only between sites with like neighbours, and to about 0.03 electron. In our tests an imbalance of under 0.2 electron followed the gradient poorly.", "At Zr and Zn, a coarser mesh of k-points may change the gradient by up to a quarter, or by 0.04 × 10²¹ V/m² where it is small.", "The remaining notes are on the crystal's structure and ground state.", "Another structure of this formula, one built by analogy with a form of Ti₂ZnN, in space group Cmcm, lies 86 meV per atom below the crystal."]}, "run_times": {"this_property": ["r²SCAN single point with electric field gradients (8 atoms, 3,750 k-points): 9 s on 16 vCPUs (AMD EPYC).", "r²SCAN single point with electric field gradients (8 atoms, 1,805 k-points): 13 s on 4 vCPUs (AMD EPYC).", "r²SCAN single point (8 atoms, 900 k-points): 29 s on 4 vCPUs (Intel Xeon).", "Together these used 5.2 vCPU-minutes."]}}